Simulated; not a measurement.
{"film": "amorphous In–Ga–Zn oxide (In:Ga:Zn = 2:3:1)", "defect": "an oxygen vacancy", "method": "Plane-wave PAW DFT in VASP 6.6.1, with the potentials In_d, Ga_d_GW, Zn, O and H, at 450 eV, in a periodic amorphous cell of about 72 metal atoms, made self-consistent at the one k-point (¼, ¼, ¼). Each run begins with a rough one in PBEsol, which in a charged cell gives a BRMIX warning, as it starts from neutral atoms. Every run is a single point at a structure that r²SCAN relaxed in our DFT code, in a cell that a learned potential had quenched. A defect's structure is a minimum from a search about one site. It needn't be the lowest there, nor its charge the stable one. The cell has one defect for about 100 O, and a uniform background cancels any charge. Its O are matched to the perfect film's by the least movement, which also names any vacant site, and a distance from the defect is from the nearest of that site and its H. r²SCAN and LAK are meta-GGAs, and HSE06 is a screened hybrid. A shift is a core electron's binding energy, as XPS sees it, less its element's mean in the perfect cell. An initial-state shift has no hole, and is that of the depth of r²SCAN's 1s level, for the metals too. A shift with the hole comes from the cost in total energy of taking an electron from one atom's O 1s, In 3d, Ga 2p or Zn 2p shell and out of the cell, while the valence electrons relax, without spin, and the atoms and the other core electrons are held. That cost less the 1s level's depth is set against its mean over eight O, or two atoms of that metal, drawn at random from the perfect cell, and the difference is added to the initial-state shift. A defect's cell is aligned with the perfect one on the levels of the half of the atoms that lie furthest from the defect. The atoms described are any hydroxyl's O, the nearest metal to any H on metal and, where electrons are trapped, the nearby metal or pair of metals whose spheres gain most s electrons in r²SCAN. Beside an H, those must also match the metals that hold the electrons in our DFT code. If that leaves no O or no metal, the most changed one is added, which is that within 4 Å whose 1s level the defect moves most, up or down. In, Ga and Zn count as bonded to O within 2.65, 2.35 and 2.5 Å, and to H within 2.45, 2.2 and 2.25, and H to O within 1.3.", "film's_making": "The film is modelled by 8 cubic, periodic and stoichiometric cells of 174 atoms, with no surface and no hydrogen of their own. A learned potential cooled each from a melt, at 10 K/ps from 1,900 to 700 K, at no pressure. r²SCAN relaxed the cells to zero pressure, though a cube keeps a shear stress of about 1 GPa, and aged them: it put a vacancy (neutral, and +2) or a proton at each O, or a hydride beside each metal atom, relaxed, undid that and relaxed again, and kept any form that was over 0.04 eV lower with no O–O or metal–metal bond. A wider search can still find lower ones. A sputtered or ALD film isn't made so, and its structure may differ.", "known_errors": "An initial-state shift can have the wrong sign beside a defect: in our first 450 or so defects, r²SCAN's hole added 0.4 to 1.0 eV at a hydroxyl, and took 0.3 to 1.0 eV from a metal with trapped electrons, 0.2 ± 0.1 from a hydride's metal and 0.1 ± 0.2 from an O beside a vacancy. Beside a charged defect that was alone, with no free carriers, the shifts would be roughly 0.2 eV higher for each positive charge and lower for each negative one, which can be 100% of them, and that isn't added. The few drawn atoms leave the zero of the shifts with a hole unsure by about 0.04 eV, or 8% of a shift of 0.5 eV. In five defects' cells, a cutoff of 600 eV or four k-points moved r²SCAN's shifts by at most 0.01 eV, or 2% of their mean size. Between gases, such shifts were within about 5% of those of PySCF with all electrons, though each metal had only two or three gases. No larger cell was tried, and no second code has repeated a film.", "lab_check": "Against hydroxyls' measured O 1s shifts in eight crystalline hydroxides and oxyhydroxides, r²SCAN's were 14% (0.16 eV) off on average, mostly too small, which passes our bar of 25%. LAK's and HSE06's were 12% off. In amorphous InGaZnO₄, ZnGa₂O₄ and ZnAl₂O₄, seven separations of O 1s from a metal's line, less the same in that metal's own oxide, were 92% (0.23 eV) off in r²SCAN, which misses that bar, though the sources themselves scatter by 0.1 to 0.3 eV. The shifts of metal–metal bonds in GaSe and InSe had the right sign and were 33% too small, but are too few for a test. No shift at a vacancy or a hydride was checked.", "series": "XPS shifts: oxygen vacancies in amorphous In–Ga–Zn oxide (In:Ga:Zn = 2:3:1)", "cell": {"name": "cell 7, site 124", "atoms_with_no_defect": "In24 Ga36 Zn12 O102", "side_Å": 12.98, "film's_density_g/cm³": 5.81}, "charge": "+2", "metals_about_the_vacant_site_in_the_perfect_film": "InGa2", "atoms_within_4_Å_of_the_defect_or_described_below,_by_their_numbers_in_this_cell,_xyz_in_Å": "the vacant site: 0.00 0.00 0.00; Ga 27: -0.70 1.79 0.42; O 148: -0.65 0.48 1.79; In 19: 1.00 -0.93 1.43; O 145: 0.22 2.05 -1.18; O 131: 0.86 -0.64 -2.51; O 126: 1.99 -1.95 -0.23; O 136: 2.38 0.79 1.62; Ga 31: -0.40 -1.97 -2.25; O 86: -1.09 -2.74 -0.78; Ga 47: 1.21 1.27 -2.52; O 83: -2.49 1.82 0.08; O 172: -0.41 -2.32 2.07; O 161: 2.86 0.78 -1.70; O 92: -2.08 -1.09 -2.52; Ga 24: 2.96 -1.04 -1.52; O 144: 0.10 3.33 1.13; Ga 45: -2.20 0.32 3.00; Ga 53: -2.87 -2.23 -1.29; Zn 63: -3.86 0.43 0.21; O 168: -3.68 -1.46 0.06; In 5: 1.92 2.77 2.12", "atoms": [{"line": "O 1s of atom 148", "is": "the most changed O within 4 Å", "neighbours_(and_how_many_O_each_metal_has)": "Ga at 1.89 Å (4 O), Ga at 1.97 Å (4 O), In at 2.20 Å (5 O)", "from_the_defect_Å": 1.97, "in_the_perfect_film": "Ga at 1.86 Å (4 O), Zn at 1.91 Å (4 O), In at 2.11 Å (5 O)", "moved_from_there_Å": 1.16, "initial-state_shift_in_r²SCAN_eV": 0.77, "of_which_the_change_from_the_perfect_film_eV": 0.94, "shift_with_the_hole_eV": {"r²SCAN": 0.66, "LAK": 0.69, "HSE06": 0.7}}, {"line": "In 3d of atom 19", "is": "the most changed metal within 4 Å", "neighbours": "O at 2.07, 2.09, 2.19, 2.20 and 2.21 Å; nearest metal Ga at 3.22 Å", "from_the_defect_Å": 1.98, "in_the_perfect_film": "O at 2.07, 2.07, 2.09, 2.11 and 2.33 Å; nearest metal Ga at 3.26 Å", "moved_from_there_Å": 0.43, "initial-state_shift_in_r²SCAN_eV": 0.45, "of_which_the_change_from_the_perfect_film_eV": 0.53, "shift_with_the_hole_eV": {"r²SCAN": 0.41, "LAK": 0.4, "HSE06": 0.47}}], "other_atoms_within_4_Å": {"columns": "the atom (and its neighbours), its distance from the defect in Å, its initial-state shift in r²SCAN, and the change in that from the perfect film, in eV", "rows": ["Ga 27 (4 O) 1.97 0.54 0.45", "O 145 (InGa2, was InGa2Zn) 2.37 0.45 -0.04", "O 131 (Ga3) 2.73 0.43 -0.02", "O 126 (InGa2, was Ga3) 2.80 0.73 0.19", "O 136 (In4) 2.98 0.32 0.26", "Ga 31 (4 O, was 5 O) 3.01 0.37 0.10", "O 86 (InGa2) 3.05 0.17 0.20", "Ga 47 (5 O) 3.07 0.32 -0.01", "O 83 (Ga2Zn) 3.09 0.36 0.07", "O 172 (In2Ga) 3.14 -0.14 0.23", "O 161 (In2Ga2, was InGa2) 3.42 0.37 0.04", "O 92 (InGa2) 3.45 0.06 0.20", "Ga 24 (4 O) 3.49 0.17 -0.16", "O 144 (In3Ga, was In2Ga) 3.52 0.52 0.45", "Ga 45 (4 O) 3.74 0.60 0.50", "Ga 53 (4 O) 3.86 -0.39 0.00", "Zn 63 (4 O) 3.89 -0.12 -0.05", "O 168 (GaZn2) 3.96 -0.69 0.13", "In 5 (5 O) 3.98 0.23 0.27"]}, "initial-state_shifts_in_r²SCAN_of_the_cell's_101_O": {"mean_change_from_the_perfect_film_of_the_12_within_4_Å_eV": 0.22, "greatest_eV": {"here": 0.77, "at_the_same_sites_in_the_perfect_film": 0.7}, "number_over_+0.8_eV": {"here": 0, "at_the_same_sites_in_the_perfect_film": 0}}, "rough_addition_to_the_shifts_beside_the_defect_if_it_were_alone,_with_no_background_or_free_carriers,_as_a_point_charge_in_the_film's_calculated_static_permittivity_eV": 0.4, "mean_seconds_for_one_hole_on_16_vCPUs,_with_the_last_two_starting_from_r²SCAN's_orbitals": {"the start in PBEsol": 295, "r²SCAN": 483, "LAK": 572, "HSE06": 3126}, "run_times": ["r²SCAN ground state, with core levels and field gradients, in VASP, 2 runs (173 to 174 atoms): 613 to 748 s each on 16 vCPUs (AMD EPYC).", "single points with a core hole in r²SCAN, then LAK, then HSE06, in VASP, 2 runs (173 atoms): 4,055 to 4,902 s each on 16 vCPUs (AMD EPYC).", "LAK ground state, with core levels and field gradients, in VASP (173 atoms): 560 s on 16 vCPUs (Intel Xeon).", "HSE06 ground state, with core levels and field gradients, in VASP (173 atoms): 3,183 s on 16 vCPUs (AMD EPYC)."]}